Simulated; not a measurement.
{"formula": "V3Mo2Cr2", "space_group": "C2/m", "property": "magnetocrystalline anisotropy and orbital moments", "method": {"name": "r²SCAN with spin–orbit coupling, in the projected form, by second variation, summed by tetrahedra, without the spins' canting", "program": "dft", "known_error": "On 20 ferromagnetic metals in our tests, given their measured structures and orders, it had the measured easy direction for 16 and the anisotropy constant within a factor of two for 10, but another order can reverse its sign. r²SCAN has no unique form for spins that can tilt. On 60 random magnets with small cells, in the DFT code but with smearing, older PAW data and coarser k-meshes, the spin–orbit part in its multicollinear form, which we trust less, differed from the projected form's by a median of 21%, and had the other sign for 6."}, "notes": ["The anisotropy is for 0 K, and includes the dipolar energy. We haven't tested the orbital moments against measurements.", "The remaining notes are on the crystal's structure and ground state.", "r²SCAN puts the magnetic metals Cr, Fe and Co too low in energy beside many of their compounds, so one that has been made can seem unstable, most of all where that element is among its competing phases.", "r²SCAN can give a metal moments that are too large, or that the real one lacks, and can choose the wrong order."], "caution": "Some of these results are doubtful; see the notes after them.", "structure": {"cell": {"a": 9.486, "b": 3.004, "c": 6.746, "beta": 98.13}, "sites": [["V", "2a", 0, 0, 0], ["V", "4i", 0.1434, 0, 0.4264], ["Mo", "4i", 0.4274, 0, 0.2824], ["Cr", "4i", 0.2841, 0, 0.8581]], "relaxed_in": "r²SCAN", "starting_structure": "a calculated one from the Alexandria database"}, "values": {"anisotropy_constant_MJ_per_m3": 0.013, "anisotropy_energy_meV_per_magnetic_atom": 0.0026, "easy_axis": "b", "hard_axis": "[0.73 0 1]", "direction_is_clear_of_the_k_point_error": false, "orbital_moments_μB": {"spins along b": {"V1": -0.016, "V2": -0.01, "Mo": -0.004, "Cr": -0.012}, "spins along [−0.68 0 1]": {"V1": -0.016, "V2": -0.01, "Mo": -0.004, "Cr": -0.012}}}, "ground_state": {"method": "r²SCAN", "program": "dft", "energy_above_hull_meV_per_atom": 76, "magnetic_order": "antiferromagnetic"}, "notes_on_the_results": {"notes": ["In the calculated order, spins are opposed in all of the Cr–Cr pairs at 2.59 Å and in all of the Cr–V1 pairs at 2.61 Å. An element's sites are numbered as they come in the structure. The real crystal's pattern can be another.", "Spin–orbit coupling is added to the collinear state by second variation. In r²SCAN the spin moments within atomic spheres are V1 ±0.89, V2 ±0.45, Mo ±0.34, Cr ±1.68 μB. The magnetic atoms are taken to be those of V1 and Cr.", "The easiest direction comes out as b. Spins along [−0.68 0 1] cost 0.0026 meV per magnetic atom more, and along [0.73 0 1], the hardest, 0.0294. The barrier between the first two is K = 0.0133 MJ/m³, to within about 0.0084 from the k-points and how they are summed. K is too near its error, so which direction is easier isn't settled.", "In meV per magnetic atom, the energy along [−0.68 0 1] less that along b is made of −0.0009 from spin–orbit coupling in second variation with smearing, −0.0017 from removing the smearing and +0.0053 from the dipolar fields between the atoms (without a sample's shape). Half the change in each element's spin–orbit energy is V −0.0049, Mo +0.0134, Cr −0.0093. That splits what two elements cause together equally between them, and would add up to the first part if second order were exact. The shares leave out what removing the smearing adds, so they are at best a rough guide to which element causes the anisotropy.", "Orbital moments are means over a site's atoms, projected on orthogonalised (Löwdin) atomic orbitals, in second variation, and positive where parallel to the atom's spin.", "The elements' parts nearly cancel, so second variation may be far off a self-consistent result.", "The dipolar part is summed over the spin density of the run without spin–orbit coupling. It leaves out each atom's field on itself, taking an atom to be all the points that lie nearest to it. With touching spheres as the atoms, it would be +0.0051 meV per magnetic atom, in place of +0.0053.", "In its projected form, r²SCAN sees the spin density only along the direction that is being tested, so a tilt of the spins away from that direction has no exchange field. Symmetry lets the spins cant when they lie along some of these directions. The projected form leaves out the energy of that canting, which can exceed the whole anisotropy, and reverse its sign.", "The finest k-mesh has 1,800 points. The directions' energies are summed on it by tetrahedra, which have no smearing but converge more slowly with the k-mesh. The density, the spin and orbital moments and the elements' shares have a Gaussian smearing of 0.1 eV. The PAW data and the cutoff, of 528 eV, are the defaults of the DFT code."]}, "run_times": {"this_property": ["r²SCAN single point (14 atoms, 225 k-points, spin-polarised): 26 s on 8 vCPUs (Intel Xeon).", "NumPy and SciPy, dipolar sum over the spin density: 4 s on 8 vCPUs (Intel Xeon).", "r²SCAN single point with force-theorem magnetic anisotropy, continued from the converged state (14 atoms, 225 k-points, 1,800-point k-mesh for the non-self-consistent bands, spin-polarised): 7.5 min on 8 vCPUs (Intel Xeon).", "Together these used 64 vCPU-minutes."]}}